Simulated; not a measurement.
{"property": "binding energies and charge levels of a defect pair", "host": "β-Si₃N₄", "formula": "Si3N4", "space_group": "P6_3/m", "defect": "Mg on a site of Si next to Mg on a site of Si", "symbol": "Mg_Si–Mg_Si", "method": "The defects' values and the gaps are calculated by DFT, and not measured. The main ones are the hybrid HSE06's, with PBE0's and r²SCAN's beside them where those were obtained. The program is the DFT code (and for some runs version 0.2.0), a plane-wave PAW code, at 420 eV, with one mean-value k-point in each supercell. In every functional the cell is held at r²SCAN's lattice, and the host's sites and the distances between them are r²SCAN's. At each charge r²SCAN relaxed many starts in the small cell (sites, bonds made or broken, spins and random moves), and the best of those in the main cell. HSE06 then relaxed the best few at the charges that might be stable, with further starts where a carrier might settle on one atom. PBE0, whose gap is wider, relaxed HSE06's lowest states again. Charged cells have Kumagai and Oba's correction (Phys. Rev. B 89, 195205), by our own code, with the static permittivity. Band edges are the perfect crystal's in the same functional, a hybrid's from a coarse mesh plus r²SCAN's change to a fine one, and they aren't shifted to the measured gap. As a check of the size, r²SCAN's lowest structures were relaxed again in the large cell. There is no spin–orbit coupling, dispersion term or vibrational energy. Each run's spin is collinear and fixed. Open shells with no net spin were tried only on dangling bonds in a covalent crystal, or where some moments had turned over by themselves. Holes on separate anions were mostly tried only with parallel spins, so their net spin is undecided.", "known_error": "Against 60 measured levels of pairs, most of them in Si and none a deep one in an oxide, this method's HSE06 missed by 0.09 eV on average and by at most 0.42, so close levels or spins may be in the wrong order, and 14 of the 60 came out metastable or at or beyond a band's edge. Against 18 measured binding energies HSE06 missed by 0.21 eV on average and by at most 0.74, nearly always binding too strongly. Other functionals' values weren't checked against measurements. Levels in wide-gap oxides and nitrides are probably less sure, since they move with the share of exact exchange. The large cell moved about 95% of r²SCAN's levels and bindings by 0.09 eV or less, though it tends to move a layered host's further. Searching 61 defects again, with three times the random moves, found a lower state in HSE06 for 5 of them, by 0.2 to 0.5 eV, and at 7 of 183 stable charges.", "definitions": "The two parts are nearest neighbours of their kinds of site, and an interstitial lies beside its partner or on an atom beside it. A binding energy is the separate parts' energy less the pair's, so it's positive where they attract. At a fixed charge the parts share it in the cheapest way that their counted states allow, which may leave a hole (h⁺) or an electron (e⁻) to the crystal. At a given Fermi level each has its own stable charge, and electrons come and go at that level. A neutral defect is the lowest of its neutral state and its charged ones with their carriers given to the crystal, at the band's edge or self-trapped. Each charge has the lowest sites, shape and spin that were found for it, so a level may join states on unlike sites. Levels are thermodynamic. Stable charges, structures and unlabelled values are HSE06's. A level at or just beyond an edge is of a localised state, and may lie inside the real gap, above all where HSE06's is too narrow. Another functional's values are for the same charges, from its own valence band, and may lie outside its own gap. They're left out where no such state was obtained in it, or its lowest isn't counted. A state isn't counted if a carrier has over 30% of its weight spread on the far half of the atoms, so shallow, hydrogen-like levels are missing, and such a donor or acceptor shows as charged across the gap. Nor is one in which the host breaks down at an extreme charge, by joining its anions with more holes than the parts bring or by further atoms leaving their sites, though most that have a milder charge's shape do count, as do most pairs with v_O at +2. Such states weren't searched in full. A state's energy is its cell's less the perfect cell's, with its electrons exchanged at the valence band's top and no reservoir for its atoms. Its nearest atoms are in Å from its middle. An atom's moment is the spin in its share of the cell, which can be a neighbour's dangling bond's. A small v is a vacancy.", "notes_with_values_in_HSE06_unless_they_name_another_method": ["Some of these results are doubtful; see the notes after them."], "band_gap_eV": {"HSE06": 5.78, "PBE0": 6.54, "r2SCAN": 4.99}, "binding_energies": {"at_fixed_charge": [{"reaction": "Mg_Si(0) + Mg_Si(0) + h⁺ → Mg_Si–Mg_Si(+1)", "binding_eV": {"HSE06": 1.88}}, {"reaction": "Mg_Si(0) + Mg_Si(0) → Mg_Si–Mg_Si(0)", "binding_eV": {"HSE06": 1.82, "PBE0": 1.83, "r2SCAN": 0.83, "r2SCAN_in_the_large_cell": 1.0}}, {"reaction": "Mg_Si(-1) + Mg_Si(0) → Mg_Si–Mg_Si(-1)", "binding_eV": {"HSE06": 1.23, "PBE0": 1.24, "r2SCAN": 0.5, "r2SCAN_in_the_large_cell": 0.63}}, {"reaction": "Mg_Si(-1) + Mg_Si(-1) → Mg_Si–Mg_Si(-2)", "binding_eV": {"HSE06": 0.25, "PBE0": 0.25, "r2SCAN": -0.17, "r2SCAN_in_the_large_cell": -0.16}}, {"reaction": "Mg_Si(-2) + Mg_Si(-1) → Mg_Si–Mg_Si(-3)", "binding_eV": {"HSE06": -0.66, "PBE0": -0.65, "r2SCAN": -0.74, "r2SCAN_in_the_large_cell": -0.78}}, {"reaction": "Mg_Si(-2) + Mg_Si(-2) → Mg_Si–Mg_Si(-4)", "binding_eV": {"HSE06": -2.4, "PBE0": -2.41, "r2SCAN": -2.44, "r2SCAN_in_the_large_cell": -2.48}}], "by_fermi_level_in_HSE06": [{"fermi_level": "the valence band's top", "reaction": "Mg_Si(0) + Mg_Si(0) → Mg_Si–Mg_Si(+1) + e⁻", "binding_eV": {"HSE06": 1.88}}, {"fermi_level": "mid-gap", "reaction": "Mg_Si(-2) + Mg_Si(-2) → Mg_Si–Mg_Si(-3) + e⁻", "binding_eV": {"HSE06": -2.13}}, {"fermi_level": "the conduction band's bottom", "reaction": "Mg_Si(-2) + Mg_Si(-2) → Mg_Si–Mg_Si(-4)", "binding_eV": {"HSE06": -2.4}}], "between_neutral_defects_in_HSE06": {"binding_eV": {"HSE06": 1.82}, "with_their_carriers_in_the_crystal": []}, "further_apart_in_r2SCAN": {"charge": -4, "about": "Some pairings beyond nearest neighbours, on the nearest pair's kinds of site, each relaxed once at its spin, with no search. A negative energy means that it's bound more strongly.", "pairings": [{"sites_apart_Å": 3.89, "energy_above_the_nearest_pair_eV": {"r2SCAN": -0.92}}]}}, "stable_charges_in_HSE06": [1, 0, -1, -2, -3, -4], "charge_transition_levels": [{"transition": "(+1/0)", "above_valence_band_eV": {"HSE06": 0.06}, "below_conduction_band_in_HSE06_eV": 5.71}, {"transition": "(0/-1)", "above_valence_band_eV": {"HSE06": 1.12, "PBE0": 1.5, "r2SCAN": 0.61, "r2SCAN_in_the_large_cell": 0.61}, "below_conduction_band_in_HSE06_eV": 4.65}, {"transition": "(-1/-2)", "above_valence_band_eV": {"HSE06": 1.52, "PBE0": 1.9, "r2SCAN": 0.94, "r2SCAN_in_the_large_cell": 1.04}, "below_conduction_band_in_HSE06_eV": 4.26}, {"transition": "(-2/-3)", "above_valence_band_eV": {"HSE06": 2.32, "PBE0": 2.69, "r2SCAN": 1.49, "r2SCAN_in_the_large_cell": 1.55}, "below_conduction_band_in_HSE06_eV": 3.46}, {"transition": "(-3/-4)", "above_valence_band_eV": {"HSE06": 3.15, "PBE0": 3.55, "r2SCAN": 2.61, "r2SCAN_in_the_large_cell": 2.62}, "below_conduction_band_in_HSE06_eV": 2.62}], "parts_alone": {"Mg_Si": {"stable_charges_in_HSE06": [0, -1, -2], "charge_transition_levels": [{"transition": "(0/-1)", "above_valence_band_eV": {"HSE06": 0.54, "PBE0": 0.91, "r2SCAN": 0.28, "r2SCAN_in_the_large_cell": 0.25}, "below_conduction_band_in_HSE06_eV": 5.24}, {"transition": "(-1/-2)", "above_valence_band_eV": {"HSE06": 1.41, "PBE0": 1.79, "r2SCAN": 0.91, "r2SCAN_in_the_large_cell": 0.92}, "below_conduction_band_in_HSE06_eV": 4.37}]}}, "states": [{"method": "HSE06", "charge": 3, "stable_for_fermi_levels_eV": null, "net_spin_μB": 3, "structure": "One Mg lies 0.99 Å from a 4-fold site of Si, with 5 N at 1.89 to 2.46 Å. One Mg lies 0.43 Å from a 4-fold site of Si, with 4 N at 1.96 to 2.19 Å. Those two atoms are 3.47 Å apart. Of the host's other atoms, these have drawn together: N–N from 2.81 to 1.24 Å, Si–Si from 3.00 to 2.51 Å and Si–N from 3.11 to 1.92 Å. Of the host's other atoms, these have drawn apart: N–Si from 1.73 to 3.35 Å. Its largest moments, in μB, are 0.76 on N, 0.75 on N and 0.70 on N.", "energy_eV": {"HSE06": -2565.106}, "of_which_Kumagai_Oba_correction_eV": 1.71}, {"method": "HSE06", "charge": 2, "stable_for_fermi_levels_eV": null, "net_spin_μB": 2, "structure": "One Mg lies 0.95 Å from a 4-fold site of Si, with 5 N at 1.90 to 2.44 Å. One Mg lies 0.44 Å from a 4-fold site of Si, with 4 N at 1.97 to 2.20 Å. Those two atoms are 3.41 Å apart. Of the host's other atoms, these have drawn together: N–N from 2.81 to 1.25 Å, Si–Si from 3.00 to 2.51 Å and Si–N from 3.11 to 1.92 Å. Of the host's other atoms, these have drawn apart: N–Si from 1.73 to 3.32 Å. Its largest moments, in μB, are 0.76 on N and 0.75 on N.", "energy_eV": {"HSE06": -2565.48}, "of_which_Kumagai_Oba_correction_eV": 0.774}, {"method": "HSE06", "charge": 1, "stable_for_fermi_levels_eV": [0.0, 0.06], "net_spin_μB": 3, "structure": "One N lies between the sites, with 1 N at 1.29 Å, 1 Si at 1.94 Å and 1 Mg at 2.06 Å. One Mg lies between the sites, with 4 N at 1.97 to 2.23 Å. One Mg lies between the sites, with 4 N at 1.97 to 2.06 Å. A 4-fold site of Si is empty, 1.42 Å from the N, 4.36 Å from the Mg and 1.09 Å from the Mg. A 4-fold site of Si is empty, 3.12 Å from the N, 1.55 Å from the Mg and 2.10 Å from the Mg. A 3-fold site of N is empty, 1.39 Å from the N, 3.27 Å from the Mg and 1.48 Å from the Mg. Its largest moments, in μB, are 1.02 on N, 0.70 on N and 0.51 on N.", "energy_eV": {"HSE06": -2566.242}, "of_which_Kumagai_Oba_correction_eV": 0.164, "nearest_atoms": ["N 1.72 -0.84 -0.01", "Mg -1.96 2.00 0.03", "Mg -0.34 -0.90 0.01", "N 2.27 -2.01 -0.01", "N -2.14 0.04 -0.01", "N -0.72 2.22 1.54", "N -0.40 -2.08 -1.57", "N -0.39 -2.10 1.57", "Si 2.67 0.86 -0.01", "N -0.80 2.26 -1.64", "N -1.72 4.22 -0.01"], "next_state_found": {"method": "HSE06", "higher_by_eV": {"HSE06": 0.73}, "net_spin_μB": 1, "structure": "One Mg lies 0.94 Å from a 4-fold site of Si, with 5 N at 1.88 to 2.43 Å. One Mg lies 0.44 Å from a 4-fold site of Si, with 4 N at 1.93 to 2.24 Å. Those two atoms are 3.40 Å apart. Of the host's other atoms, these have drawn together: N–N from 2.81 to 1.25 Å, Si–Si from 3.00 to 2.51 Å and Si–N from 3.11 to 1.92 Å. Of the host's other atoms, these have drawn apart: N–Si from 1.73 to 3.32 Å. Its largest moments, in μB, are 0.76 on N."}}, {"method": "HSE06", "charge": 0, "stable_for_fermi_levels_eV": [0.06, 1.12], "net_spin_μB": 2, "structure": "One N lies between the sites, with 1 N at 1.29 Å, 1 Si at 1.95 Å and 1 Mg at 2.06 Å. One Mg lies between the sites, with 4 N at 1.96 to 2.25 Å. One Mg lies between the sites, with 4 N at 1.98 to 2.06 Å. A 4-fold site of Si is empty, 1.42 Å from the N, 4.23 Å from the Mg and 1.09 Å from the Mg. A 4-fold site of Si is empty, 3.12 Å from the N, 1.39 Å from the Mg and 2.10 Å from the Mg. A 3-fold site of N is empty, 1.40 Å from the N, 3.12 Å from the Mg and 1.48 Å from the Mg. Its largest moments, in μB, are 1.03 on N and 0.50 on N.", "energy_eV": {"HSE06": -2566.179}, "of_which_Kumagai_Oba_correction_eV": 0, "nearest_atoms": ["N 1.70 -0.83 0.00", "Mg -1.83 1.97 0.00", "Mg -0.37 -0.89 0.00", "N 2.24 -2.00 0.00", "N -2.17 0.04 0.00", "N -0.42 -2.08 -1.57", "N -0.42 -2.08 1.57", "N -0.72 2.24 1.58", "N -0.71 2.24 -1.58", "Si 2.64 0.87 0.00", "N -1.74 4.22 0.00"], "next_state_found": {"method": "HSE06", "higher_by_eV": {"HSE06": 0.34}, "net_spin_μB": 0, "structure": "One N lies between the sites, with 1 N at 1.27 Å, 1 Si at 1.94 Å and 1 Mg at 2.14 Å. One Mg lies between the sites, with 4 N at 1.96 to 2.25 Å. One Mg lies between the sites, with 4 N at 1.97 to 2.14 Å. A 4-fold site of Si is empty, 1.54 Å from the N, 4.23 Å from the Mg and 1.06 Å from the Mg. A 4-fold site of Si is empty, 3.23 Å from the N, 1.39 Å from the Mg and 2.09 Å from the Mg. A 3-fold site of N is empty, 1.53 Å from the N, 3.12 Å from the Mg and 1.44 Å from the Mg."}}, {"method": "HSE06", "charge": -1, "stable_for_fermi_levels_eV": [1.12, 1.52], "net_spin_μB": 1, "structure": "One N lies between the sites, with 1 N at 1.42 Å, 1 Si at 1.80 Å and 1 Mg at 1.96 Å. One Mg lies between the sites, with 4 N at 1.95 to 2.26 Å. One Mg lies between the sites, with 4 N at 1.96 to 2.05 Å. A 4-fold site of Si is empty, 1.38 Å from the N, 4.21 Å from the Mg and 1.07 Å from the Mg. A 4-fold site of Si is empty, 2.94 Å from the N, 1.37 Å from the Mg and 2.16 Å from the Mg. A 3-fold site of N is empty, 1.22 Å from the N, 3.09 Å from the Mg and 1.54 Å from the Mg. Its largest moments, in μB, are 0.76 on N.", "energy_eV": {"HSE06": -2565.058}, "of_which_Kumagai_Oba_correction_eV": 0.223, "nearest_atoms": ["N 1.59 -0.72 0.00", "Mg -1.79 1.94 0.00", "Mg -0.36 -0.96 0.00", "N 2.24 -1.98 0.00", "Si 2.60 0.78 0.00", "N -2.16 0.02 0.00", "N -0.70 2.23 -1.59", "N -0.70 2.23 1.59", "N -0.44 -2.10 -1.61", "N -0.44 -2.10 1.61", "N -1.71 4.21 0.00"], "next_state_found": {"method": "HSE06", "higher_by_eV": {"HSE06": 0.36}, "net_spin_μB": 1, "structure": "One Mg lies on a 4-fold site of Si, with 4 N at 1.93 to 2.10 Å. One Mg lies on a 4-fold site of Si, with 4 N at 1.93 to 2.10 Å. Those two atoms are 2.98 Å apart. Of the host's other atoms, these have drawn together: N–N from 2.91 to 1.56 Å. Its largest moments, in μB, are 0.83 on N."}}, {"method": "HSE06", "charge": -2, "stable_for_fermi_levels_eV": [1.52, 2.32], "net_spin_μB": 0, "structure": "One Mg lies on a 4-fold site of Si, with 4 N at 1.92 to 2.05 Å. One Mg lies on a 4-fold site of Si, with 4 N at 1.93 to 2.04 Å. Those two atoms are 3.03 Å apart. Of the host's other atoms, these have drawn together: N–N from 2.91 to 1.55 Å.", "energy_eV": {"HSE06": -2563.537}, "of_which_Kumagai_Oba_correction_eV": 0.832, "nearest_atoms": ["Mg -0.53 1.42 0.01", "Mg 0.53 -1.42 -0.01", "N -0.62 2.47 1.62", "N -0.30 -2.05 1.61", "N -0.50 2.40 -1.65", "N -0.31 -1.97 -1.66", "N -2.02 0.16 -0.02", "N 2.34 -2.18 -0.02", "N 1.02 0.37 0.85"], "next_state_found": {"method": "HSE06", "higher_by_eV": {"HSE06": 0.68}, "net_spin_μB": 2, "structure": "One Mg lies on a 4-fold site of Si, with 4 N at 1.92 to 2.07 Å. One Mg lies on a 4-fold site of Si, with 4 N at 1.90 to 2.01 Å. Those two atoms are 3.14 Å apart. Its largest moments, in μB, are 1.39 on N and 0.25 on N."}}, {"method": "HSE06", "charge": -3, "stable_for_fermi_levels_eV": [2.32, 3.15], "net_spin_μB": 1, "structure": "One Mg lies on a 4-fold site of Si, with 4 N at 1.93 to 1.95 Å. One Mg lies on a 4-fold site of Si, with 4 N at 1.93 to 1.95 Å. Those two atoms are 3.15 Å apart. Its largest moments, in μB, are 0.81 on N.", "energy_eV": {"HSE06": -2561.218}, "of_which_Kumagai_Oba_correction_eV": 1.88, "nearest_atoms": ["Mg -0.57 1.47 0.00", "Mg 0.57 -1.47 0.00", "N -0.50 2.45 1.66", "N -0.50 2.45 -1.67", "N -0.29 -1.95 1.67", "N -0.29 -1.95 -1.66", "N -2.04 0.22 0.00", "N 1.06 0.41 0.00", "N 2.38 -2.21 0.01"], "next_state_found": {"method": "HSE06", "higher_by_eV": {"HSE06": 0.68}, "net_spin_μB": 1, "structure": "One Mg lies on a 4-fold site of Si, with 4 N at 1.94 to 2.00 Å. One Mg lies on a 4-fold site of Si, with 4 N at 1.94 to 2.00 Å. Those two atoms are 2.85 Å apart. Of the host's other atoms, these have drawn together: N–Si from 3.11 to 1.86 Å. Its largest moments, in μB, are 0.45 on N and 0.44 on N."}}, {"method": "HSE06", "charge": -4, "stable_for_fermi_levels_eV": [3.15, 5.78], "net_spin_μB": 0, "structure": "One Mg lies on a 4-fold site of Si, with 4 N at 1.95 to 1.97 Å. One Mg lies on a 4-fold site of Si, with 4 N at 1.95 to 1.97 Å. Those two atoms are 2.88 Å apart. Of the host's other atoms, these have drawn together: N–Si from 3.11 to 1.83 Å and Si–Si from 3.00 to 2.51 Å. Of the host's other atoms, these have drawn apart: N–Si from 1.73 to 2.29 Å.", "energy_eV": {"HSE06": -2558.064}, "of_which_Kumagai_Oba_correction_eV": 3.224, "nearest_atoms": ["Mg 0.00 0.00 1.44", "Mg 0.00 0.00 -1.44", "N 1.49 -1.26 -1.48", "N 1.49 -1.26 1.47", "N -0.09 1.01 3.11", "N -0.09 1.01 -3.11", "N 0.45 1.25 0.00", "N -1.60 -1.14 -1.43", "N -1.60 -1.14 1.44", "Si 2.14 1.98 0.00"], "next_state_found": {"method": "HSE06", "higher_by_eV": {"HSE06": 0.24}, "net_spin_μB": 0, "structure": "One Mg lies on a 4-fold site of Si, with 4 N at 1.92 to 1.99 Å. One Mg lies on a 4-fold site of Si, with 4 N at 1.95 to 1.97 Å. Those two atoms are 3.17 Å apart. Of the host's other atoms, these have drawn together: N–Si from 3.11 to 1.79 Å. Of the host's other atoms, these have drawn apart: N–Si from 1.73 to 2.67 Å."}}], "search": {"charges_tried": [-6, -5, -4, -3, -2, -1, 0, 1, 2, 3, 4], "r2SCAN_relaxations_in_the_small_cell": 630, "r2SCAN_relaxations_in_the_main_cell": 82, "HSE06_relaxations": 49}, "host_crystal": {"lattice": "relaxed in r²SCAN", "primitive_cell_Å": ["0.0000 0.0000 -2.9056", "3.8027 -6.5865 0.0000", "-7.6055 0.0000 0.0000"], "atoms_Å": ["Si -4.0126 -3.9121 -2.1792", "Si 0.2099 -2.6744 -0.7264", "Si 1.3817 -5.4311 -0.7264", "Si -5.1844 -1.1554 -2.1792", "Si -2.2112 -1.5190 -2.1792", "Si -1.5916 -5.0676 -0.7264", "N -3.8027 -2.1955 -2.1792", "N 0.0000 -4.3910 -0.7264", "N -2.4278 -4.6168 -2.1792", "N -1.3750 -1.9697 -0.7264", "N -4.8211 -4.4109 -0.7264", "N 1.0184 -2.1756 -2.1792", "N 1.4094 -6.3806 -2.1792", "N -5.2121 -0.2059 -0.7264"], "static_permittivity_in_r2SCAN_xx_yy_zz": [7.7, 7.7, 7.7], "supercells": {"small": {"atoms": 84, "nearest_image_Å": 9.6}, "main": {"atoms": 168, "nearest_image_Å": 13.2, "matrix": [[0, 2, 1], [0, 1, -1], [-4, -1, 0]], "k_point": [0.105, -0.188, -0.292]}, "large": {"atoms": 336, "nearest_image_Å": 16.3}}}, "notes_on_the_results": {"notes_with_values_in_HSE06_unless_they_name_another_method": ["Mg_Si–Mg_Si(+1) has more of the host's atoms off their sites than at -4, so its further carriers may be held by the rearranged host as much as by the defect.", "Mg_Si–Mg_Si(+1) wasn't searched in full, and its shape wasn't carried to further charges.", "Mg_Si–Mg_Si(0) has more of the host's atoms off their sites than at -4, so its further carriers may be held by the rearranged host as much as by the defect.", "Mg_Si–Mg_Si(-1) has more of the host's atoms off their sites than at -4, so its further carriers may be held by the rearranged host as much as by the defect.", "Mg_Si–Mg_Si(-4) has a charge correction of 3.2 eV, so its energy is less sure."]}, "run_times": ["search of many r²SCAN relaxations, four at a time, in the small cell, 13 runs (84 atoms): 572 to 1,649 s each on 16 vCPUs (AMD EPYC).", "r²SCAN relaxation, in the main cell, 84 runs: 29 to 304 s each on 8 vCPUs (AMD EPYC, Intel Xeon).", "HSE06 band edges, in the primitive cell (14 atoms): 13 s on 32 vCPUs (AMD EPYC).", "r²SCAN band edges, in the primitive cell, 2 runs (14 atoms): 4 to 16 s each on 32 vCPUs (AMD EPYC).", "HSE06 relaxation, in the main cell, 50 runs: 5 to 25 s each on one H100.", "r²SCAN relaxation, in the large cell: 35 s on 32 vCPUs (AMD EPYC).", "r²SCAN relaxation, in the large cell, 5 runs: 5 to 9 s each on one H100.", "PBE0 relaxation, in the main cell, 6 runs: 5 to 9 s each on one H100.", "PBE0 band edges, in the primitive cell (14 atoms): 11 s on 32 vCPUs (AMD EPYC)."]}